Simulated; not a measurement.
{"formula": "K2Au(IO3)5", "space_group": "Cmc2_1", "property": "spin–orbit splittings at the band edges", "method": {"name": "r²SCAN with spin–orbit coupling", "program": "dft", "known_error": "In our tests on 11 semiconductors with no atom heavier than tellurium, r²SCAN's split-off energies were typically 5% under the measured ones (in Carrier and Wei, arXiv:cond-mat/0403409), while its gaps are usually too narrow, and its spin splittings have had only one test against measurement (Sakano et al., arXiv:1205.3005)."}, "notes": ["The bands, and so the gap, were made self-consistent with spin–orbit coupling, with no atom moved.", "Coordinates of k are in the reciprocal axes of the conventional cell.", "The remaining notes are on the crystal's structure and ground state.", "In our tests on compounds of Rh, Ir, Pd, Pt or Au with oxygen or a halogen, the gap in r²SCAN was typically 30 to 50% narrower than HSE06's, which may itself be too wide."], "structure": {"cell": {"a": 11.575, "b": 11.733, "c": 11.542}, "sites": [["K", "8b", 0.2301, 0.2383, 0], ["Au", "4a", 0, 0.0119, 0.1127], ["I", "4a", 0, 0.2388, 0.2763], ["I", "4a", 0, 0.256, 0.7199], ["I", "4a", 0, 0.501, 0.991], ["I", "8b", 0.2433, 0.4831, 0.2432], ["O", "4a", 0, 0.1567, 0.5901], ["O", "4a", 0, 0.1821, 0.122], ["O", "4a", 0, 0.3635, 0.919], ["O", "8b", 0.1169, 0.3422, 0.6643], ["O", "8b", 0.1189, 0.4298, 0.4147], ["O", "8b", 0.1206, 0.1582, 0.3307], ["O", "8b", 0.1454, 0.3931, 0.1623], ["O", "8b", 0.1586, 0.1203, 0.8036], ["O", "8b", 0.1715, 0.0159, 0.1057]], "relaxed_in": "r²SCAN", "starting_structure": "a calculated one from the Materials Project"}, "values": {"r²SCAN_gap_without_the_coupling_eV": 2.41, "r²SCAN_gap_with_the_coupling_eV": 2.43, "valence_top_at": "near k = (0.38, 0.38, 0)", "conduction_bottom_at": "near k = (0.83, 0, 0)", "valence_spin_splitting_meV": 13, "valence_spin_splitting_coefficient_α_eV_Å": 0.09, "conduction_spin_splitting_meV": 34, "conduction_spin_splitting_coefficient_α_eV_Å": 0.2}, "ground_state": {"method": "r²SCAN", "program": "dft", "energy_above_hull_meV_per_atom": 0, "magnetic_order": "none"}, "notes_on_the_results": {"notes": ["Without the coupling, neither edge is a threefold level that lies clear of the other bands, so no split-off energy is given.", "Spins at the valence edge: the band's two branches lie 13 meV apart. The edge lies 0.095 Å⁻¹ from the zone-boundary point k = (0.5, 0.5, 0), where time reversal makes them meet, and 7.6 meV higher than the band there. Near that point they part by 2αk, with a linear coefficient α of 0.09 eV Å roughly along [1 1 0], 0.06 roughly along [1 −1 0], and next to nothing at right angles to both. The spins turn the opposite way to k as k goes round the point, in Dresselhaus's pattern. Their component along any one axis makes up at most 71% of their squared length, with each direction of k weighted by its splitting squared. The points that are equivalent to it, or nearly, have other axes, and over them all the share is 61%. Rashba's pattern makes up 5% of the spins' squared length, with the same weights.", "Spins at the conduction edge: the band's two branches lie 34 meV apart. The edge lies 0.090 Å⁻¹ from the zone-boundary point k = (0, 1, 0), where time reversal makes them meet, and 9.4 meV lower than the band there. Near that point they part by 2αk, with a linear coefficient α of 0.20 eV Å along [1 0 0], 0.14 along [0 1 0], and next to nothing at right angles to both. The spins circle round the point at right angles to k, in Rashba's pattern. Their component along any one axis makes up at most 65% of their squared length, with each direction of k weighted by its splitting squared. Rashba's pattern makes up 98% of the spins' squared length, with the same weights."]}, "run_times": {"this_property": ["r²SCAN+SOC single point with band energies (46 atoms, 16 k-points, with a search for the band edges over many further k-points): 7.5 min on 16 vCPUs (Intel Xeon)."]}}